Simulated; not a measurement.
{"formula": "Cu2MgSnSe4", "space_group": "I-4", "property": "quasiparticle band gap", "method": {"name": "G₀W₀ from HSE06 with the DFT code's correction for the incomplete basis, without phonons or spin–orbit coupling, but for the values that name the coupling", "program": "The DFT code, with the basis correction from", "known_error": "In our tests on 40 compounds of Cu, G₀W₀ from HSE06 with the basis correction and the self-energy's diagonal alone missed 27 measured band gaps by 0.2 eV on average (by 5% in the median) and by 0.9 at worst, and was too wide in 20 and too narrow in 7. It lay from 0.15 eV above to 0.96 eV above the 13 measured optical gaps, which excitons can lower, and differed from them by 14% in the median. Spin–orbit coupling was included in 1 of those tests."}, "notes": ["For the gap with spin–orbit coupling, each band edge is moved as the coupling moves it in r²SCAN."], "structure": {"cell": {"a": 5.754, "c": 11.597}, "sites": [["Cu", "2a", 0, 0, 0], ["Cu", "2c", 0, 0.5, 0.25], ["Mg", "2b", 0, 0, 0.5], ["Sn", "2d", 0, 0.5, 0.75], ["Se", "8g", 0.2267, 0.25, 0.1239]], "relaxed_in": "r²SCAN", "starting_structure": "a calculated one from the Open Quantum Materials Database"}, "values": {"band_gap_eV": 1.28, "gap_type": "direct", "valence_top_at": "Γ", "conduction_bottom_at": "Γ", "least_direct_gap_eV": 1.28, "numerical_error_eV": 0.25, "quasiparticle_weight_at_valence_top": 0.74, "quasiparticle_weight_at_conduction_bottom": 0.78, "gap_between_the_same_states_in_HSE06_eV": 0.97, "gap_between_the_same_states_with_bare_exchange_eV": 7.4, "band_gap_with_spin_orbit_eV": 1.25, "least_direct_gap_with_spin_orbit_eV": 1.25}, "ground_state": {"method": "r²SCAN", "program": "dft", "energy_above_hull_meV_per_atom": 21, "band_gap_eV": 0.27, "band_gap_with_spin_orbit_eV": 0.24, "magnetic_order": "none"}, "notes_on_the_results": {"notes": ["On 64 k-points, with the screening and the empty bands cut off at 100 eV, G₀W₀'s gap is an unconverged 0.95 eV between the final edge states. Extrapolating the mesh, from 32 and 64 points, changes that by +0.04 eV. The DFT code's own correction for the incomplete basis, taken from two further runs on that finer mesh, one without it and one with it and with the program's own choice of bands and screening cutoff, changes it by +0.29 eV. The numerical error is about ±0.25 eV, mostly from the basis. The basis's share of that error isn't measured for this crystal, but is taken as 40% of the correction, and at least 0.25 eV.", "The compact d levels of Cu converge very slowly with the basis in GW, so where they form a band edge, the gap rests on the DFT code's correction for that basis, and may be off by a few tenths of an eV.", "With the coupling, r²SCAN's least direct gap is 0.24 eV. Its bands are taken not to be inverted, since the states on the gap's two sides don't exchange their weights on the elements.", "As is usual, this G₀W₀ takes only the self-energy's diagonal, and linearises the quasiparticle equation. The weights Z are from the runs without the basis correction.", "The DFT code gives the quasiparticle levels and their correction for the basis, and our own scripts extrapolate them in k-points and interpolate them onto a denser mesh of k-points."]}, "run_times": {"this_property": ["G₀W₀@HSE06 quasiparticle energies with their ground state, 2 runs (8 atoms, 499 bands, 100 eV screening cutoff): 41 s (32 k-points) and 59 s (4×4×4 k-mesh) on 16 vCPUs (AMD EPYC).", "r²SCAN single point with band energies, 2 runs (8 atoms): 9 s (75 k-points, bands at 8 k-points) and 12 s (128 k-points, bands at 11 k-points) on 4 vCPUs (AMD EPYC).", "G₀W₀@HSE06 quasiparticle energies without the basis correction, with their ground state (8 atoms, 4×4×4 k-mesh, 499 bands, 100 eV screening cutoff): 3.5 min on 4 vCPUs (Intel Xeon).", "G₀W₀@HSE06 quasiparticle energies with the basis correction, with their ground state (8 atoms, 4×4×4 k-mesh, 323 bands, 100 eV screening cutoff): 3.1 min on 4 vCPUs (Intel Xeon).", "r²SCAN+SOC single point with band energies, 2 runs (8 atoms, 75 k-points): 10 s (bands at 8 k-points) and 14 s (with a search for the band edges over many further k-points) on 16 vCPUs (AMD EPYC).", "Together these used 61 vCPU-minutes."]}}